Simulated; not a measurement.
{"material": "Mo₂C on AlGaN₂(000-1)", "family": "contacts to nitride semiconductors", "design": {"semiconductor": "AlGaN2", "face": "(000-1)", "contact": "Mo2C"}, "name": "Mo₂C on AlGaN₂(000-1)", "semiconductor": "AlGaN2", "semiconductor_face": "(000-1)", "contact": "Mo2C", "contact_structure": "ζ-Fe₂N type", "contact_space_group": "Pbcn", "spin": "none, so any magnetic order is left out", "terminating_element": null, "segregated_element": null, "method": "Periodic cells of alternating semiconductor and contact, each with two interfaces and its own orientation of the contact, which takes the strain. The learned potential PET-MAD chose each cell's endings and arrangement. Our DFT code then relaxed all but the semiconductor's middle in r²SCAN (PAW, 480 eV). A barrier joins r²SCAN's Fermi level to the bulk's HSE06 band edges through the electrostatic potential in that middle, with spin–orbit coupling in the valence edge. It is the named face's, and the interface energy is the mean of that face's and the opposite one's. The interface energy is against the bulk semiconductor and the strained contact, whose strain energy is the learned potential's, at the chemical potentials given, which are in the middle of any range that is left free, and against the pure element for any added atoms. That with no reservoir has each cell at the potentials that favour it least, of those that the two crystals allow with the difference between the two mixed elements held as given. A relaxation has settled once its forces are under 0.12 eV/Å and the next step promises under 0.03 eV, or once they are under 0.35 eV/Å and two steps have gained under 0.03 eV.", "check_against_measurements": {"summary": "This method failed its comparison with measurements on such contacts. Against published electron barriers of 13 contacts on GaN and AlN, it was 1.16 eV off (root mean square), though studies of n-type and p-type layers differ by more than that among themselves. Within one study, the difference between two contacts was 1.00 eV off, which is worse than the 0.42 eV of predicting none. AlGaN₂, BN, most compounds and interface energies are unchecked. That comparison came before the search was made to favour stoichiometric faces, and a rerun of most of its cases was still worse than predicting none. The calculated gaps of GaN and AlN are 3.15 and 5.61 eV, against a measured 3.43 (Liu et al., MRS Proceedings) and 6.02 (Physical Review B 82, 075208, 2010). So these values are this method's, and aren't known to be a real contact's.", "properties": {}}, "notes": ["with one cell, the barrier is that of the arrangement found, and another search could give a different one", "across this face the ordered alloy is a stack of pure planes, and each face is tried with only three of its four endings, so which parent compound's layer the contact meets, and a surplus of up to a plane, needn't be a preference", "on this polar face the barrier is rough, as the potential's slope in the semiconductor's middle is followed in a straight line to the face", "every interface is clean and at 0 K; the search lets the outer 3 to 4 Å of each crystal mix, which for a reactive metal can take up most or all of the contact, as that may be only 11 Å thick", "the search is short and can miss the lowest arrangement, and the barriers have no image lowering or band bending", "the k-mesh is shifted to leave out the zone's centre, so states at a band's very edge aren't sampled; a negative barrier means that the Fermi level lies in the band, and its size is rough", "VASP supplied the band edges' small steps from the k-mesh to the true extrema, and the spin–orbit shift", "the two mixed elements' chemical potentials differ as the energies of formation of AlN and GaN do, or as nearly as the contact allows", "in choosing the cells, any more or less N than a stoichiometric face has was priced at whichever end of the semiconductor's range of chemical potentials favours it least", "AlGaN₂ is an ordered crystal, which stands for the alloy with equal parts", "the search could add or remove outer atoms, so the element that meets the contact needn't be the one that usually ends this face"], "caution": "Some of these results are doubtful; see the notes after them.", "electron_barrier_eV": 2.15, "hole_barrier_eV": 2.03, "hse06_band_gap_eV": 4.18, "interface_energy_J_per_m2": 0.83, "interface_energy_with_no_reservoir_J_per_m2": 1.43, "values_are": "means over the cells", "cells_without_a_result": 0, "barrier_standard_error_eV": 0.27, "barrier_standard_error_is": "from the 0.27 eV by which such a contact's cells usually scatter", "chemical_potentials_against_the_elements_eV": {"Al": -2.6, "Ga": -0.65, "N": -0.65, "Mo": -0.13, "C": -0.26}, "cells": [{"contact_face": "(100)", "contact_strains_percent": [4.6, 4.0], "area_angstrom2": 34.3, "formula": "C12Al16Ga16Mo24N36", "electron_barrier_eV": 2.15, "hole_barrier_eV": 2.03, "interface_energy_J_per_m2": 0.83, "rough_electron_barrier_at_the_opposite_face_eV": 2.26, "k_mesh": [6, 4, 1], "largest_force_eV_per_angstrom": 0.111, "relaxation_settled": true, "thickest_mixed_layer_angstrom": 0.0, "contact_atoms": 36, "contact_atoms_over_3.6_angstrom_from_the_semiconductors": 20, "structure_from_the_learned_potential": {"lattice_angstrom": [[4.718, 2.724, 0.0], [-3.145, 5.448, 0.0], [-0.01, -0.0, 34.933]], "species": ["Mo", "Mo", "Mo", "Mo", "C", "C", "Mo", "Mo", "Mo", "Mo", "N", "N", "N", "N", "Ga", "Ga", "Ga", "Ga", "N", "N", "N", "N", "Al", "Al", "Al", "Al", "N", "N", "N", "N", "Ga", "Ga", "Ga", "Ga", "N", "N", "N", "N", "Al", "Al", "Al", "Al", "N", "N", "N", "N", "Ga", "Ga", "Ga", "Ga", "N", "N", "N", "N", "Al", "Al", "Al", "Al", "N", "N", "N", "N", "Ga", "Ga", "Ga", "Ga", "N", "N", "N", "N", "Al", "Al", "Al", "Al", "N", "N", "N", "N", "Mo", "Mo", "Mo", "Mo", "C", "C", "C", "C", "Mo", "Mo", "Mo", "Mo", "C", "C", "Mo", "Mo", "Mo", "Mo", "C", "C", "Mo", "Mo", "Mo", "Mo", "C", "C"], "cartesian_positions_angstrom": [[3.131, 3.658, -13.177], [-1.556, 6.328, -13.178], [1.644, 6.328, -13.168], [0.013, 3.705, -13.166], [0.012, 1.839, -12.23], [0.026, 7.263, -12.231], [4.726, 2.725, -10.958], [1.578, 2.725, -10.955], [0.008, 5.417, -10.95], [3.123, 5.472, -10.95], [1.6, 6.349, -9.879], [0.008, 3.658, -9.879], [-1.569, 6.312, -9.879], [3.11, 3.656, -9.88], [1.576, 6.354, -7.93], [0.002, 3.633, -7.93], [-1.57, 6.349, -7.929], [3.143, 3.635, -7.931], [1.572, 2.72, -7.281], [4.715, 2.723, -7.282], [0.004, 5.447, -7.275], [-1.57, 2.726, -7.275], [-1.57, 2.725, -5.375], [0.002, 5.448, -5.375], [-0.0, -0.001, -5.379], [1.574, 2.722, -5.379], [1.573, 6.355, -4.812], [-1.574, 6.354, -4.813], [3.145, 3.631, -4.813], [0.002, 3.631, -4.812], [1.573, 6.356, -2.846], [-1.573, 6.356, -2.846], [3.145, 3.632, -2.846], [0.0, 3.632, -2.846], [-1.573, 2.724, -2.178], [0.0, 5.448, -2.178], [0.0, 0.0, -2.178], [1.573, 2.724, -2.178], [-1.573, 2.724, -0.286], [0.0, 5.448, -0.286], [0.0, 0.0, -0.286], [1.573, 2.724, -0.286], [1.573, 6.356, 0.286], [-1.573, 6.356, 0.286], [3.145, 3.632, 0.286], [0.0, 3.632, 0.286], [1.573, 6.356, 2.252], [-1.573, 6.356, 2.252], [3.145, 3.632, 2.252], [0.0, 3.632, 2.252], [-1.573, 2.724, 2.919], [0.0, 5.448, 2.919], [0.0, 0.0, 2.919], [1.573, 2.724, 2.919], [-1.571, 2.725, 4.807], [0.001, 5.448, 4.807], [0.002, 0.0, 4.807], [1.574, 2.724, 4.807], [1.573, 6.356, 5.391], [-1.572, 6.356, 5.391], [3.146, 3.632, 5.39], [0.001, 3.632, 5.391], [0.001, 3.633, 7.346], [1.573, 6.359, 7.346], [-1.572, 6.358, 7.345], [3.146, 3.632, 7.345], [0.0, 5.449, 8.022], [3.145, 5.449, 8.022], [1.573, 2.725, 8.023], [0.0, 0.002, 8.023], [-0.004, 5.451, 9.906], [-1.573, 2.721, 9.906], [1.58, 2.723, 9.912], [0.002, 0.008, 9.912], [-1.571, 6.359, 10.465], [3.148, 3.633, 10.465], [1.572, 6.358, 10.461], [0.001, 3.63, 10.461], [1.498, 6.417, 12.535], [0.015, 3.533, 12.534], [1.562, 0.988, 12.568], [3.206, 3.583, 12.567], [1.586, 4.544, 13.389], [-1.561, 4.553, 13.388], [-0.02, 7.236, 13.751], [-0.037, 1.814, 13.751], [3.023, 5.54, 14.792], [0.017, 5.296, 14.791], [1.578, 2.789, 14.816], [4.78, 2.697, 14.814], [1.603, 4.554, 16.128], [-1.546, 4.562, 16.129], [1.556, 0.93, 17.168], [3.152, 3.611, 17.167], [0.036, 3.672, 17.192], [1.631, 6.365, 17.198], [-0.002, 7.251, 18.293], [-0.016, 1.825, 18.297], [3.084, 5.47, 19.396], [-0.014, 5.396, 19.4], [1.577, 2.728, 19.411], [4.721, 2.728, 19.413], [1.563, 4.54, 20.555], [-1.58, 4.537, 20.556]]}, "structure_relaxed_in_r2scan": {"lattice_angstrom": [[4.718, 2.724, 0.0], [-3.145, 5.448, 0.0], [-0.054, -0.031, 34.982]], "species": ["Mo", "Mo", "Mo", "Mo", "C", "C", "Mo", "Mo", "Mo", "Mo", "N", "N", "N", "N", "Ga", "Ga", "Ga", "Ga", "N", "N", "N", "N", "Al", "Al", "Al", "Al", "N", "N", "N", "N", "Ga", "Ga", "Ga", "Ga", "N", "N", "N", "N", "Al", "Al", "Al", "Al", "N", "N", "N", "N", "Ga", "Ga", "Ga", "Ga", "N", "N", "N", "N", "Al", "Al", "Al", "Al", "N", "N", "N", "N", "Ga", "Ga", "Ga", "Ga", "N", "N", "N", "N", "Al", "Al", "Al", "Al", "N", "N", "N", "N", "Mo", "Mo", "Mo", "Mo", "C", "C", "C", "C", "Mo", "Mo", "Mo", "Mo", "C", "C", "Mo", "Mo", "Mo", "Mo", "C", "C", "Mo", "Mo", "Mo", "Mo", "C", "C"], "cartesian_positions_angstrom": [[3.166, 3.669, -13.192], [-1.53, 6.355, -13.191], [1.65, 6.356, -13.203], [0.038, 3.7, -13.203], [0.028, 1.844, -12.209], [0.038, 7.274, -12.209], [4.828, 2.686, -10.953], [1.595, 2.838, -10.952], [0.019, 5.382, -10.973], [3.099, 5.5, -10.972], [1.592, 6.362, -9.869], [0.016, 3.645, -9.868], [-1.56, 6.33, -9.886], [3.129, 3.656, -9.886], [1.57, 6.356, -7.926], [-0.001, 3.629, -7.926], [-1.57, 6.358, -7.946], [3.148, 3.634, -7.946], [1.576, 2.723, -7.278], [4.719, 2.727, -7.278], [-0.002, 5.447, -7.275], [-1.574, 2.723, -7.275], [-1.575, 2.722, -5.381], [-0.001, 5.448, -5.381], [0.0, 0.002, -5.384], [1.573, 2.723, -5.383], [1.571, 6.357, -4.807], [-1.573, 6.356, -4.806], [3.144, 3.63, -4.806], [-0.002, 3.63, -4.807], [1.573, 6.356, -2.846], [-1.573, 6.356, -2.846], [3.145, 3.632, -2.846], [0.0, 3.632, -2.846], [-1.573, 2.724, -2.178], [0.0, 5.448, -2.178], [0.0, 0.0, -2.178], [1.573, 2.724, -2.178], [-1.573, 2.724, -0.286], [0.0, 5.448, -0.286], [0.0, 0.0, -0.286], [1.573, 2.724, -0.286], [1.573, 6.356, 0.286], [-1.573, 6.356, 0.286], [3.145, 3.632, 0.286], [0.0, 3.632, 0.286], [1.573, 6.356, 2.252], [-1.573, 6.356, 2.252], [3.145, 3.632, 2.252], [0.0, 3.632, 2.252], [-1.573, 2.724, 2.919], [0.0, 5.448, 2.919], [0.0, 0.0, 2.919], [1.573, 2.724, 2.919], [-1.572, 2.724, 4.812], [0.001, 5.449, 4.812], [0.001, 0.001, 4.812], [1.573, 2.724, 4.812], [1.573, 6.357, 5.388], [-1.572, 6.356, 5.389], [3.146, 3.632, 5.389], [0.0, 3.632, 5.388], [0.004, 3.633, 7.348], [1.576, 6.359, 7.349], [-1.569, 6.358, 7.35], [3.148, 3.634, 7.349], [0.004, 5.449, 8.013], [3.148, 5.451, 8.014], [1.576, 2.726, 8.014], [0.004, 0.002, 8.014], [0.0, 5.45, 9.908], [-1.571, 2.724, 9.908], [1.575, 2.723, 9.91], [0.0, 0.003, 9.91], [-1.57, 6.357, 10.459], [3.148, 3.635, 10.459], [1.571, 6.357, 10.463], [0.0, 3.63, 10.463], [1.547, 6.383, 12.558], [0.011, 3.597, 12.558], [1.578, 0.945, 12.557], [3.179, 3.618, 12.557], [1.568, 4.54, 13.466], [-1.575, 4.538, 13.466], [0.001, 7.273, 13.664], [0.008, 1.813, 13.663], [3.106, 5.427, 14.837], [-0.038, 5.425, 14.836], [1.594, 2.736, 14.829], [4.741, 2.738, 14.828], [1.558, 4.563, 16.138], [-1.561, 4.516, 16.139], [1.544, 0.93, 17.12], [3.15, 3.598, 17.12], [0.02, 3.615, 17.144], [1.57, 6.382, 17.145], [-0.039, 7.263, 18.312], [-0.02, 1.783, 18.313], [3.065, 5.426, 19.41], [-0.06, 5.391, 19.41], [1.547, 2.707, 19.413], [4.691, 2.71, 19.414], [1.528, 4.544, 20.56], [-1.592, 4.5, 20.56]]}}], "notes_on_the_results": {"notes": ["in cell 1 the two interfaces together hold much more N than the semiconductor's formula gives, as the search could add and remove atoms; a real contact with less N to draw on could have another barrier", "the search could add or remove atoms at the chemical potentials given, as if from a reservoir, and the interface energy includes what that gained; had the two crystals been their only source, with pure elements left over or the alloy's proportions shifted, the same cells would give 1.43 J/m², or less if those elements reacted in turn"]}, "run_times": ["structure search with the learned potential PET-MAD, 2 runs (104 to 167 atoms): 500 to 816 s each on 16 vCPUs (AMD EPYC).", "r²SCAN relaxation in our DFT code (104 atoms): 111 s on 16 vCPUs (AMD EPYC).", "r²SCAN single point in our DFT code (104 atoms): 200 s on 16 vCPUs (AMD EPYC)."]}